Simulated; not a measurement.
{"subject": "InGaZnO₄ with W on 11.1% of the In sites (1.4×10²¹ cm⁻³)", "series": ["Dopants on 11.1% of the In sites of InGaZnO₄ (1.4×10²¹ cm⁻³)", "W on In in InGaZnO₄"], "host": {"name": "InGaZnO₄", "space_group": "R3m", "conventional_vectors_ang": {"a": [-1.655, 2.867, 0.0], "b": [3.311, 0.0, 0.0], "c": [0.0, 0.0, -25.765]}, "about": "Its lattice was relaxed beforehand in our DFT code, with r²SCAN. It's a crystal with its Ga and Zn in separate layers. Real IGZO has those mixed, and in transistors is mostly amorphous.", "conduction_edge_at": "Γ", "valence_edge_at": "0.33 of the way from Γ to Z"}, "cell": {"about": "One neutral dopant in a periodic cell with the undoped lattice, so the dopants form an ordered array, all of them substitutional, with no pairs, clusters or compensating defects. It doesn't show whether so much can be dissolved, or how much of it would be active in a real sample. In particular, one neutral dopant can't form a negative DX centre by taking another's electron.", "formula": "Zn9In8Ga9O36W", "nearest_dopants_apart_ang": 9.9, "vectors_ang": [[-4.966, 8.601, 0.0], [9.932, 0.0, 0.0], [4.966, -0.956, -8.588]]}, "structure": {"method": "r²SCAN in VASP 6.6.1 (our patched build), on a k-mesh of 3×3×3, through Γ, with our own optimiser. PBEsol first relaxed 7 starts with no symmetry in a cell of 63 atoms: the dopant on its site, with its neighbours moved out or in, with a bond broken in either of two ways, and shaken. r²SCAN then relaxed the lowest few there, each with the symmetry that it nearly had, and the best once more with no symmetry and a bond stretched. That search was repeated in a cell of 28 atoms, where free electrons cost more, and its best form, if new, was tried too. A form with less symmetry is taken only if it's lower by about 0.03 eV. In r²SCAN, a dopant whose valence differs from the replaced atom's began with a moment, and unless one is given lost it, or was lower without it. A hybrid's own relaxation, which wasn't run, might trap a carrier that this leaves free.", "known_error": "The search can miss a lower form for a dopant with two or more spare electrons. ", "site": "In site, beside 6 O", "point_group": "m", "dopant's_move_ang": 0.01, "bonds_ang": ["O 2.085", "O 2.085", "O 2.095", "O 2.095", "O 2.120", "O 2.125"], "moment_bohr_magnetons": 2.5, "the_replaced_atom's_bonds_ang": ["O 2.185", "O 2.185", "O 2.185", "O 2.191", "O 2.191", "O 2.191"], "atoms_near_the_dopant_ang": ["W 0.000 0.000 0.000", "O 1.572 0.928 1.009", "O -1.572 0.928 1.009", "O 1.560 -0.925 -1.049", "O -1.560 -0.925 -1.049", "O 0.000 -1.858 1.021", "O 0.000 1.844 -1.056", "O 0.000 0.001 -3.116", "In 3.314 -0.002 -0.020", "In -3.314 -0.002 -0.020", "In 1.655 -2.878 -0.012", "In -1.655 -2.878 -0.012", "In -1.655 2.879 -0.025", "In 1.655 2.879 -0.025", "Zn 1.644 0.947 2.997", "Zn -1.644 0.947 2.997", "Zn 0.000 -1.903 3.010", "Ga 0.000 1.907 -3.038", "Ga 1.646 -0.951 -3.045", "Ga -1.646 -0.951 -3.045", "O 0.000 0.006 3.593", "O 3.301 -1.902 1.038", "O -3.301 -1.902 1.038", "O 0.000 3.821 1.048", "O 3.309 1.906 -1.072", "O -3.309 1.906 -1.072", "O 0.000 -3.834 -1.077"], "other_forms": [{"energy_over_it_eV": 0.95, "site": "In site, beside 6 O", "point_group": "m", "dopant's_move_ang": 0.02, "bonds_ang": ["O 2.017", "O 2.017", "O 2.030", "O 2.030", "O 2.057", "O 2.059"]}], "notes": ["This cell's shape keeps only a mirror of the crystal's symmetry."]}, "lattice_strain": {"method": "r²SCAN in VASP 6.6.1 (our patched build): the doped cell's stress, less the undoped cell's and corrected for the plane waves' cutoff and the forces left on its atoms, over the host's stiffness. This is the strain that would free the cell, to first order, averaged over the dopant's orientations. It includes the free carriers' own effect. The bands below are at the undoped lattice, and the gap's further change is the undoped host's under this strain, in r²SCAN.", "known_error": "Against measured lattices, for 17 dopants in Si, Ge, diamond, GaAs, GaSb and two oxides, the median error in the strain over the dopants' density was 0.25 Å³, or 9%, with every sign right, which passed our check. In those oxides, Nb's in SrTiO₃ was 1% too large, and Sn's in In₂O₃ 37% too small. It has no layered host. ", "mean_linear_strain_percent": 0.023, "by_axis_percent": {"across c": 0.091, "along c": -0.114}, "linear_strain_over_the_dopants'_density_ang3": 0.17, "gap's_further_change_eV": 0.001}, "bands": {"method": "Each method is a self-consistent run in VASP 6.6.1 (our patched build) on the structure above, with a Gaussian smearing of 0.08 eV and no spin–orbit coupling. Our own script unfolds its orbitals by projecting them on the host's Bloch states. A doped cell's band edge is where most of the weight of the host's edge state has gone, so the dopant's own states may lie in the gap beyond it. Where the dopant splits degenerate states, an edge or valley is the mean of those that fold onto one k-point of the cell. Changes are from the same cell with no dopant, and an edge's own shift is against the mean potential at the cores of the host's atoms beyond the dopant's neighbours. A share on an atom is that of the weight within all the atoms' spheres. Carriers count as free where over half of their orbital (or 35%, if that gives a whole number of them) lies on the host's few states nearest the edge, or nearly all on its nearest dozen, and the edge itself holds some. Two filled orbitals that share one such state evenly count as one. The plane waves reach 430 eV, with the PAW files Ga_d_GW, In_d_GW, O_GW, W_sv and Zn_GW. The undoped host's Fermi surface for that many carriers comes from fine k-meshes of its primitive cell, in the same method, at 0 K, and gives the rigid bands' values. The unfolded band's shift and slope at one pair of k-points then give the values with the dopant, and those with the same carriers in a uniform background in its place. Those points lie away from the array's Bragg planes, on HSE06's surface for the nearest of 0.5, 1, 2 or 3 carriers in the cell. An ordered array also slows an orbital just by mixing in the host's states that it folds nearby, as a random alloy wouldn't. So the slope is divided by that which the same mixture of up to 14 of the nearest would have in the rigid bands. The Fermi level and the edges keep the array's repulsion between those states, except among nearly level ones, whose mean is taken. The optical mass is ne²/ε₀ωp², with ωp unscreened, so a measured plasma edge lies lower by about √ε∞. It has no enhancement by phonons. None of these functionals has the carriers' dynamical screening, which narrows a real doped crystal's gap, and only the hybrid has part of their exchange. The absorption edge is the lowest vertical transition that the carriers don't block, whether or not it's allowed, with no excitons or band tails. The band that holds no carriers is taken to shift as its edge does. The array folds host states near the conduction edge onto each other, and the dopant's self-consistent potential mixes them. The scattering potential is the root-mean-square matrix element between those that first become nearly level, about 1.51 eV from the edge and 0.73 Å⁻¹ apart, times the cell's volume. Where a second band is nearly level at the same wavevector, the mean includes the element with it too, which may be zero by symmetry. In the Born approximation the rate of scattering between them goes as its square. It isn't a mobility, and says nothing of scattering between other states. It's left out where the dopant mixes them strongly with further levels. Levels are from the doped cell's valence edge, and their ranges are over the k-points that were run. The dopant's own are the states with over a quarter of their weight on it, within the energies that were looked at.", "known_error": "The masses missed our check against measured plasma energies: for 10 pairs of host and dopant, HSE06's median error was 32%, and the meta-GGAs' 19 to 34%. In HSE06, Mo in In₂O₃ got no mass, and counts as a miss. P in Ge was within 1%, Sn in In₂O₃ about 10% too light, C in GaAs 45% too heavy, and Nb in SrTiO₃ 65% too light. Two labs' masses for Al in ZnO themselves differ by a factor of 1.8. The rise of the absorption edge, or of the Fermi level over the valence edge, missed our check: for 10 donors in oxides and GaN, HSE06's was always above the measured one, by a median of 0.24 eV, or 82%, and the meta-GGAs' by 0.23 to 0.29 eV. It had the right order in 39 of the 41 pairs of one lab's samples that differ by over 0.05 eV. The gap's narrowing by carriers missed our check: for Si in β-Ga₂O₃ and Zn in GaAs, HSE06 gave only about 12% of that inferred from measurements, and the meta-GGAs about 5%. Which of a dopant's carriers are bound, and its own levels, weren't checked against measurements, and one dopant in a cell can't be a mixture of charge states. Mo on 6.25% of In₂O₃'s In sites has no free electrons here in HSE06, though measured Mo-doped films have 2 to 5×10²⁰ cm⁻³. In our tests on F in ZnO and Al in Si, a cutoff of 620 eV with finer grids moved the meta-GGAs' change of gap, Fermi level and mass by at most 1%. For Al in 54 atoms of Si, a finer k-mesh moved HSE06's by 3%, 1% and under 1%. The array's shape matters. For 147 dopants in two shapes of cell, scaled to one concentration, r²SCAN's change of gap differed by a median of 0.012 eV (28% of it), and for one in ten by over 0.04 eV, or more than its own size. Between two shapes of cell, for 120 donors and acceptors in r²SCAN, the dopant's effect on the Fermi level differed by a median of 0.006 eV (2% of its depth), and for one in ten by over 0.04 eV (9%). Its effect on the mass differed by under 4% of the mass for nine in ten. ", "HSE06, a screened hybrid": {"k_mesh": "2×2×2, shifted off Γ", "spin": "It was started with a moment, and the array's moments are all parallel. An edge's level is the two spins' mean.", "outcome": "States that aren't host-like lie at the Fermi level and pin it, so each dopant gives about 0.16 free electrons to the host's conduction band, or 2.2×10²⁰ cm⁻³. That is our estimate of what the band holds once it has one Fermi level with those states, whose own levels are held fixed. The run's coarse k-mesh counts 0.00. It's more sensitive still to the dopant's bonds, which are r²SCAN's in every method. ", "moment_bohr_magnetons": {"cell": 3.0, "in_the_dopant's_sphere": 2.24, "in_its_neighbours'": -0.02}, "undoped_gap_eV": 2.995, "gap_change_eV": 0.037, "conduction_edge": {"shift_eV": 0.012, "weight_kept_percent": 75, "on_the_dopant_percent": 13.0, "split_in_the_majority_spin_between": [{"shift_eV": -0.091, "weight_percent": 75}, {"shift_eV": 0.375, "weight_percent": 9}, {"shift_eV": 0.528, "weight_percent": 15}], "minority_spin_over_majority_eV": 0.206}, "valence_edge": {"shift_eV": -0.024, "weight_kept_percent": 99, "on_the_dopant_percent": 0.1, "minority_spin_over_majority_eV": 0.005}, "free_electrons": {"with_the_dopant": {"fermi_level_above_the_conduction_edge_eV": 0.503, "fermi_level_above_the_valence_edge_eV": 3.535, "absorption_edge's_rise_eV": 0.539}, "undoped_with_rigid_bands": {"fermi_level_above_the_conduction_edge_eV": 0.477, "absorption_edge's_rise_eV": 0.479, "optical_mass_in_electron_masses": 0.309, "optical_mass_by_axis": {"across c": 0.308, "along c": 0.311}, "unscreened_plasma_energy_eV": 0.987, "states_at_the_fermi_level_per_eV_cm3": 7.6e+20}}, "conduction_band_at_the_level_that_one_electron_for_each_dopant_would_reach": {"slope_over_the_undoped_band's": 0.97, "with_only_the_seven_nearest_put_down_to_the_array": 0.96, "with_the_array's_own_slowing": 0.95, "weight_kept_percent": 94, "on_the_dopant_percent": 3.4, "mostly_in_its_shell": "d", "on_the_replaced_atom_when_undoped_percent": 2.9}, "scattering_potential_for_electrons_eV_ang3": 56.0, "dopant's_own_levels": [{"shell": "d", "lies": "in the conduction band", "spin": "majority", "mean_eV": 3.37, "range_eV": [3.27, 3.53], "filled_percent": 100, "on_the_dopant_percent": 76}], "energies_looked_at_eV": [-1.2, 6.5], "notes": ["The sampled k-points lie too far beyond this Fermi surface to give a mass with the dopant."]}, "r²SCAN, a meta-GGA": {"k_mesh": "3×3×3, through Γ", "spin": "It was started with a moment, and the array's moments are all parallel. An edge's level is the two spins' mean.", "outcome": "The dopant mixes so strongly with the host's conduction band that its electrons are neither clearly free nor clearly bound, so they are given no number, Fermi level or mass.", "moment_bohr_magnetons": {"cell": 2.5, "in_the_dopant's_sphere": 1.94, "in_its_neighbours'": 0.02}, "undoped_gap_eV": 1.749, "gap_change_eV": 0.032, "conduction_edge": {"shift_eV": 0.03, "weight_kept_percent": 90, "on_the_dopant_percent": 5.4, "split_in_the_majority_spin_between": [{"shift_eV": -0.011, "weight_percent": 90}, {"shift_eV": 0.527, "weight_percent": 9}], "minority_spin_over_majority_eV": 0.083}, "valence_edge": {"shift_eV": -0.002, "weight_kept_percent": 99, "on_the_dopant_percent": 0.1, "minority_spin_over_majority_eV": 0.002}, "scattering_potential_for_electrons_eV_ang3": 37.0, "dopant's_own_levels": [{"shell": "d", "lies": "in the conduction band", "spin": "majority", "mean_eV": 2.43, "range_eV": [2.13, 2.73], "filled_percent": 85, "on_the_dopant_percent": 71}, {"shell": "d", "lies": "in the conduction band", "spin": "minority", "mean_eV": 4.69, "range_eV": [4.27, 5.29], "filled_percent": 0, "on_the_dopant_percent": 55}], "energies_looked_at_eV": [-1.2, 5.3]}, "TASK, a meta-GGA made for band gaps": {"k_mesh": "3×3×3, through Γ", "spin": "It was started with a moment, and the array's moments are all parallel. An edge's level is the two spins' mean.", "outcome": "States that aren't host-like lie at the Fermi level and pin it, so each dopant gives about 0.17 free electrons to the host's conduction band, or 2.3×10²⁰ cm⁻³. That is our estimate of what the band holds once it has one Fermi level with those states, whose own levels are held fixed. The run's coarse k-mesh counts 0.07. It's more sensitive still to the dopant's bonds, which are r²SCAN's in every method. ", "moment_bohr_magnetons": {"cell": 2.93, "in_the_dopant's_sphere": 2.31, "in_its_neighbours'": -0.11}, "undoped_gap_eV": 2.671, "gap_change_eV": 0.042, "conduction_edge": {"shift_eV": 0.027, "weight_kept_percent": 72, "on_the_dopant_percent": 14.0, "split_in_the_majority_spin_between": [{"shift_eV": -0.064, "weight_percent": 72}, {"shift_eV": 0.317, "weight_percent": 26}], "minority_spin_over_majority_eV": 0.181}, "valence_edge": {"shift_eV": -0.015, "weight_kept_percent": 99, "on_the_dopant_percent": 0.1, "minority_spin_over_majority_eV": 0.002}, "free_electrons": {"with_the_dopant": {"fermi_level_above_the_conduction_edge_eV": 0.475, "fermi_level_above_the_valence_edge_eV": 3.188, "absorption_edge's_rise_eV": 0.517}, "undoped_with_rigid_bands": {"fermi_level_above_the_conduction_edge_eV": 0.459, "absorption_edge's_rise_eV": 0.46, "optical_mass_in_electron_masses": 0.333, "optical_mass_by_axis": {"across c": 0.332, "along c": 0.334}, "unscreened_plasma_energy_eV": 0.98, "states_at_the_fermi_level_per_eV_cm3": 8.4e+20}}, "conduction_band_at_the_level_that_one_electron_for_each_dopant_would_reach": {"slope_over_the_undoped_band's": 0.98, "with_only_the_seven_nearest_put_down_to_the_array": 0.97, "with_the_array's_own_slowing": 0.96, "weight_kept_percent": 95, "on_the_dopant_percent": 2.6, "mostly_in_its_shell": "d", "on_the_replaced_atom_when_undoped_percent": 2.8}, "scattering_potential_for_electrons_eV_ang3": 52.0, "dopant's_own_levels": [{"shell": "d", "lies": "in the conduction band", "spin": "majority", "mean_eV": 3.03, "range_eV": [2.62, 3.19], "filled_percent": 98, "on_the_dopant_percent": 77}], "energies_looked_at_eV": [-1.2, 6.2], "notes": ["The sampled k-points lie too far beyond this Fermi surface to give a mass with the dopant."]}, "LAK, a meta-GGA made for gaps and bonding": {"k_mesh": "3×3×3, through Γ", "spin": "It was started with a moment, and the array's moments are all parallel. An edge's level is the two spins' mean.", "outcome": "States that aren't host-like lie at the Fermi level and pin it, so each dopant gives about 0.35 free electrons to the host's conduction band, or 4.8×10²⁰ cm⁻³. That is our estimate of what the band holds once it has one Fermi level with those states, whose own levels are held fixed. The run's coarse k-mesh counts 0.21. It's more sensitive still to the dopant's bonds, which are r²SCAN's in every method. ", "moment_bohr_magnetons": {"cell": 2.71, "in_the_dopant's_sphere": 2.09, "in_its_neighbours'": 0.03}, "undoped_gap_eV": 1.981, "gap_change_eV": 0.054, "conduction_edge": {"shift_eV": 0.045, "weight_kept_percent": 89, "on_the_dopant_percent": 6.4, "split_in_the_majority_spin_between": [{"shift_eV": -0.003, "weight_percent": 89}, {"shift_eV": 0.516, "weight_percent": 10}], "minority_spin_over_majority_eV": 0.095}, "valence_edge": {"shift_eV": -0.009, "weight_kept_percent": 99, "on_the_dopant_percent": 0.1, "minority_spin_over_majority_eV": 0.003}, "free_electrons": {"with_the_dopant": {"fermi_level_above_the_conduction_edge_eV": 0.788, "fermi_level_above_the_valence_edge_eV": 2.823, "absorption_edge's_rise_eV": 0.842, "optical_mass_in_electron_masses": 0.401, "unscreened_plasma_energy_eV": 1.28}, "undoped_with_rigid_bands": {"fermi_level_above_the_conduction_edge_eV": 0.75, "absorption_edge's_rise_eV": 0.752, "optical_mass_in_electron_masses": 0.357, "optical_mass_by_axis": {"across c": 0.355, "along c": 0.359}, "unscreened_plasma_energy_eV": 1.36, "states_at_the_fermi_level_per_eV_cm3": 1.1e+21}}, "conduction_band_at_the_level_that_0.5_electrons_for_each_dopant_would_reach": {"slope_over_the_undoped_band's": 0.89, "with_only_the_seven_nearest_put_down_to_the_array": 0.88, "with_the_array's_own_slowing": 0.87, "weight_kept_percent": 82, "on_the_dopant_percent": 12.0, "mostly_in_its_shell": "d", "on_the_replaced_atom_when_undoped_percent": 3.0}, "scattering_potential_for_electrons_eV_ang3": 43.0, "dopant's_own_levels": [{"shell": "d", "lies": "in the conduction band", "spin": "majority", "mean_eV": 2.61, "range_eV": [2.35, 2.92], "filled_percent": 91, "on_the_dopant_percent": 74}], "energies_looked_at_eV": [-1.2, 5.5], "notes": ["The mass with the dopant is rough, and may change much with the cell, since the band keeps only 67% of its weight at the sampled k-points."]}, "agreement": "The methods that give one disagree on the number of free carriers. At the undoped lattice the gap widens in HSE06, r²SCAN, TASK and LAK."}, "run_times": ["PBEsol relaxation of a doped cell in VASP, 14 runs (28 to 63 atoms): 123 to 1,116 s each on 8 vCPUs (AMD EPYC).", "r²SCAN relaxation of a doped cell in VASP, 12 runs (28 to 63 atoms): 1,792 to 6,564 s each on 32 vCPUs (AMD EPYC, Intel Xeon).", "r²SCAN relaxation of a doped cell in VASP, 2 runs (28 atoms): 1,122 to 1,354 s each on 16 vCPUs (AMD EPYC).", "r²SCAN relaxation of a doped cell in VASP (28 atoms): 633 s on 8 vCPUs (Intel Xeon).", "r²SCAN bands of the doped cell in VASP (63 atoms): 1,160 s on 32 vCPUs (AMD EPYC).", "r²SCAN bands of the undoped cell in VASP (63 atoms): 794 s on 32 vCPUs (AMD EPYC).", "TASK bands of the doped cell in VASP (63 atoms): 2,560 s on 32 vCPUs (AMD EPYC).", "TASK bands of the undoped cell in VASP (63 atoms): 1,059 s on 32 vCPUs (AMD EPYC).", "LAK bands of the doped cell in VASP (63 atoms): 1,109 s on 32 vCPUs (AMD EPYC).", "LAK bands of the undoped cell in VASP (63 atoms): 968 s on 32 vCPUs (AMD EPYC).", "HSE06 bands of the doped cell in VASP (63 atoms): 16,169 s on 32 vCPUs (AMD EPYC).", "HSE06 bands of the undoped cell in VASP (63 atoms): 5,249 s on 32 vCPUs (AMD EPYC).", "r²SCAN stress of the doped cell in VASP (63 atoms): 1,263 s on 32 vCPUs (AMD EPYC).", "r²SCAN stress of the undoped cell in VASP (63 atoms): 613 s on 32 vCPUs (AMD EPYC)."]}